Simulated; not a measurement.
{"formula": "BaNiRhAs2", "space_group": "I-4m2", "property": "orbital make-up of the electronic states", "method": {"name": "r²SCAN, with Löwdin's projections of the states", "program": "our DFT code", "known_error": "In our tests on 61 crystals, our DFT code and VASP agreed within 0.05 eV on a centre and 1 point on a share nine times in ten, but another choice of orbitals often changes a share by 10 to 60% of itself, and typically moves a centre by 0.1 eV, or by 0.3 for an early metal's d and 0.7 for a metal's p."}, "notes": ["Our DFT code projects the states on free atoms' orbitals, made orthogonal by Löwdin's method, and our own script averages over energy, so counts and shares are approximate.", "A shell's centre is the mean energy of the middle 80% of its filled states, over all its element's atoms, and its marks are the means around their 10% and 90% points. Its count includes its share of the bonds, so a formally empty shell has one too.", "Energies are from the Fermi level, and states are counted down to −12 eV, or −17 for Ba 5p, As 4s and As 4p. A shell may have gaps between its marks, so its centre is a mean and needn't be a level. Weight in a distant band can pull a mark far out, and the centre too.", "Densities of states are of both spins, and are converged to about 5%, except beside narrow peaks and in dips. Those at the Fermi level are averaged over about 0.1 eV, so beside a steep edge they take in its tail.", "The rest of the states lies in shells that aren't named, such as most elements' outer s, or in no orbital, as between the atoms. Most metals' empty p shells aren't projected on, so their neighbours' counts and shares take in part of that weight.", "The empty d shell of Ba is projected on for the shares, and not for the counts.", "The d shell of Ba is wide enough to take in part of the neighbours' states, so its weight at the Fermi level can be too high.", "These states are calculated without spin–orbit coupling, which would split Ba 5p."], "structure": {"cell": {"a": 4.111, "c": 12.417}, "sites": [["Ba", "2a", 0, 0, 0], ["Ni", "2c", 0, 0.5, 0.25], ["Rh", "2d", 0, 0.5, 0.75], ["As", "4e", 0, 0, 0.3497]], "relaxed_in": "r²SCAN", "starting_structure": "a calculated one from the Open Quantum Materials Database"}, "values": {"filled_shells": {"Ba 5p": {"electrons_per_atom": 6.0, "centre_eV": -14.05, "lower_mark_eV": -14.4, "upper_mark_eV": -13.2}, "Ni 3d": {"electrons_per_atom": 8.9, "centre_eV": -2.06, "lower_mark_eV": -3.7, "upper_mark_eV": -0.8}, "Rh 4d": {"electrons_per_atom": 8.4, "centre_eV": -3.16, "lower_mark_eV": -5.2, "upper_mark_eV": -1.0}, "As 4s": {"electrons_per_atom": 1.7, "centre_eV": -11.73, "lower_mark_eV": -12.7, "upper_mark_eV": -7.7}, "As 4p": {"electrons_per_atom": 4.0, "centre_eV": -3.9, "lower_mark_eV": -5.6, "upper_mark_eV": -1.0}}, "states_at_the_fermi_level_per_eV_per_atom": 0.81, "mean_states_per_eV_per_atom_in_ranges_from_the_fermi_level": {"−1.5 to 0 eV": 0.57, "−0.3 to 0 eV": 0.93, "0 to 0.3 eV": 0.77, "0 to 1.5 eV": 0.56}, "shares_at_the_fermi_level_percent": {"As 4p": 27, "Ni 3d": 26, "Rh 4d": 25, "Ba 5d": 14, "As 4s": 2, "the rest": 6}, "states_at_the_fermi_level_per_eV_per_atom_of_its_element": {"Ba 5d": 0.57, "Ni 3d": 1.06, "Rh 4d": 1.03, "As 4s": 0.032, "As 4p": 0.54}}, "ground_state": {"method": "r²SCAN", "program": "our DFT code", "energy_above_hull_meV_per_atom": 43, "magnetic_order": "none"}, "notes_on_the_results": {"notes": ["Within 1.5 eV of the Fermi level the density of states, per eV and atom and averaged over about 0.1 eV, is highest (1.00) at −0.30 eV. It stays above half of that from −0.53 to +0.62 eV. Within 1.5 eV of the Fermi level it is lowest (0.28) at −0.80 eV."]}, "run_times": {"this_property": ["Our DFT code, r²SCAN single point with density of states, 2 runs (5 atoms, 9×9×9 k-mesh, 17×17×17 k-mesh for the density of states): 21 to 22 s each on 16 vCPUs (AMD EPYC).", "Of these, the runs added for the analysis of the shells (methods run: r²SCAN) used 5.6 vCPU-minutes.", "Of these, the runs added for the analysis of the Fermi level (methods run: r²SCAN) used 5.9 vCPU-minutes.", "A calculation may also rest on runs that weren't added for it."]}}